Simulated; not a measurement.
{"formula": "Ba3SrIn4", "space_group": "P4/mmm", "property": "magnetic moments under pressure", "method": {"name": "r²SCAN, from cells of slightly less and more volume with the shape and atoms relaxed, at 0 K", "program": "dft", "known_error": "In our tests of r²SCAN on three strongly magnetic metals, the net moment's fall with pressure was within 12% of the measured one in two of them, but three times too small in YFe₂, and in 29 crystals whose d ln m/d ln V was 1 or more, another meta-GGA found no magnetic order in half, and typically differed by a factor of two in the rest."}, "caution": "The crystal's structure or ground state is in some doubt; see the notes after the results.", "values": {"log_moment_slope_with_log_volume": 2.62, "hydrostatic_bulk_modulus_GPa": 23.8}, "structure": {"cell": {"a": 4.228, "c": 16.958}, "sites": [["Ba", "1a", 0, 0, 0], ["Ba", "2g", 0, 0, 0.2566], ["Sr", "1b", 0, 0, 0.5], ["In", "2h", 0.5, 0.5, 0.1254], ["In", "2h", 0.5, 0.5, 0.391]], "relaxed_in": "r²SCAN", "starting_structure": "a calculated one from the Alexandria database"}, "ground_state": {"method": "r²SCAN", "program": "dft", "energy_above_hull_meV_per_atom": 41, "magnetic_order": "antiferromagnetic"}, "notes_on_the_results": {"notes": ["With 2% less and more volume (steps of 0.02 in ln V), and the shape and atoms relaxed, in the same magnetic order, the pressure changes by +0.49 and −0.46 GPa, which is a bulk modulus of 23.8 GPa. Each 1% of volume changes a by 0.35% and c by 0.30%.", "The integral of the spin density's size, which is 0.40 μB per atom, changes by −5.56% when squeezed and by +4.93% when stretched, so d ln m/d ln V is 2.62.", "The remaining notes are on the crystal's structure and ground state.", "Only some starts reach its moments, and DFT often gives such a metal moments that the real one lacks, so this one's may not be real."]}, "run_times": {"this_property": ["r²SCAN relaxation in a fixed cell, 5 runs (16 atoms, 144 k-points, spin-polarised): from 27 s (1 step) to 50 s (3 steps) on 16 vCPUs (AMD EPYC), summing to 3.5 min."]}}